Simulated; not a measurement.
{"formula": "MgIn2GeN4", "space_group": "I-42m", "property": "band gap", "method": {"name": "HSE06, without phonons or spin–orbit coupling, but for the values that name the coupling", "program": "dft", "known_error": "In our tests on 150 semiconductors to which it gave 1 to 4 eV, HSE06 missed the measured gap by 0.3 eV on average, and was up to about 1 eV too narrow in ionic ones."}, "values": {"band_gap_eV": 1.95, "gap_type": "direct", "valence_top_at": "Γ", "conduction_bottom_at": "Γ", "least_direct_gap_eV": 1.95, "band_gap_with_spin_orbit_eV": 1.95}, "structure": {"cell": {"a": 4.838, "c": 9.295}, "sites": [["Mg", "2a", 0, 0, 0], ["In", "4d", 0, 0.5, 0.25], ["Ge", "2b", 0, 0, 0.5], ["N", "8i", 0.2295, 0.2295, 0.3891]], "relaxed_in": "r²SCAN", "starting_structure": "a calculated one from the Alexandria database"}, "ground_state": {"method": "r²SCAN", "program": "dft", "energy_above_hull_meV_per_atom": 40, "band_gap_eV": 1.24, "magnetic_order": "none"}, "notes_on_the_results": {"notes": ["Spin–orbit coupling doesn't change the gap in r²SCAN on this structure, and so is taken not to change HSE06's."]}, "run_times": {"this_property": ["HSE06 single point with band energies (8 atoms, 147 k-points, bands at 2 k-points): 16 s on 16 vCPUs (AMD EPYC).", "r²SCAN+SOC single point with band energies (8 atoms, 75 k-points, with a search for the band edges over many further k-points): 13 s on 16 vCPUs (AMD EPYC).", "Together these used 7.7 vCPU-minutes.", "Of these, the runs added for a study of the band edges with spin–orbit coupling (methods run: r²SCAN+SOC) used 3.5 vCPU-minutes.", "A calculation may also rest on runs that weren't added for it."]}}